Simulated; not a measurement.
{"formula": "La5AuIn4", "space_group": "P4/mmm", "property": "Mössbauer parameters", "of": {"nucleus": "197Au"}, "method": {"name": "r²SCAN", "program": "dft", "known_error": "Those of linear gold(I) were 11 to 38% too small, and those of square-planar gold(III) up to 1.9 mm/s off, most of all where the measured one is near zero. These runs use the DFT code's usual PAW data, as the ground state did."}, "notes": ["The hyperfine field rests on the calculated magnetic order, leaves out its orbital and dipolar parts, which can be as large, and isn't given as a value. It has hardly been tested at this nucleus, and may be several times off.", "Spin–orbit coupling is left out, which can move the gradients at and beside Au and In. In our tests it moved some heavy elements' by next to nothing, and Bi's in Bi₂Se₃ by over half.", "The gradients are those of the magnetic state, whose order, uneven filling of the orbitals or slight distortion can give a site a gradient or an asymmetry that the structure's symmetry forbids.", "The line was fitted to shifts from −1.47 to +2.45 mm/s, so one outside that range may be further off."], "caution": "The crystal's structure or ground state is in some doubt; see the notes after the results.", "structure": {"cell": {"a": 3.749, "c": 21.404}, "sites": [["La", "1a", 0, 0, 0], ["La", "2g", 0, 0, 0.2059], ["La", "2g", 0, 0, 0.4116], ["Au", "1d", 0.5, 0.5, 0.5], ["In", "2h", 0.5, 0.5, 0.1029], ["In", "2h", 0.5, 0.5, 0.309]], "relaxed_in": "r²SCAN", "starting_structure": "a calculated one from the Alexandria database"}, "values": {"sites": {"Au": {"isomer_shift_mm_per_s": null, "quadrupole_splitting_mm_per_s": 0.56, "Vzz_1e21_V_per_m2": 5.29, "asymmetry": 0, "Vzz_axis": "along c", "contact_hyperfine_field_T": null}}}, "ground_state": {"method": "r²SCAN", "program": "dft", "energy_above_hull_meV_per_atom": 34, "magnetic_order": "ferrimagnetic", "kind_of_order_is_decided_in_this_method": false}, "notes_on_the_results": {"notes": ["The parameters are for atoms at rest. Velocities are for the γ ray of 77.3 keV. The splitting has the sign of eQVzz, for the ground level's tabulated quadrupole moment Q of +547 mb (Stone, IAEA, INDC(NDS)-0833, 2021).", "At Au the isomer shift comes out as +6.80 mm/s.", "At Au the calculation gives a contact hyperfine field of −0.9 T, counted as positive along the crystal's net spin moment.", "By Löwdin's projections in the DFT code, Au's d orbitals hold 9.60 electrons, and dxy + dx²−y² − (dxz + dyz)/2 − dz² is −0.01, with z along the axis of Vzz. These counts move charge from anions to cations, so they compare only between sites with like neighbours, and to about 0.03 electron. A positive imbalance makes Vzz more positive, but uneven p orbitals, which aren't counted, often outweigh it.", "The isomer shift is against a source in Pt, from the density at the nucleus by a straight line that is fitted to the measured shifts of 12 sites. It misses those by nearly a fifth of their range, so the shift isn't given as a value.", "The remaining notes are on the crystal's structure and ground state.", "The magnetic order is undecided, since the lowest states are too close to rank with confidence. DFT often gives a metal weak moments that the real one lacks, so this one's may not be real."]}, "run_times": {"this_property": ["r²SCAN single point with electric field gradients (10 atoms, 1,452 k-points, spin-polarised): 4.8 min on 16 vCPUs (Intel Xeon).", "r²SCAN single point with electric field gradients on a coarser k-mesh as a check (10 atoms, 576 k-points, spin-polarised): 4.4 min on 4 vCPUs (Intel Xeon).", "r²SCAN single point (10 atoms, 507 k-points, spin-polarised): 84 s on 16 vCPUs (Intel Xeon).", "Together these used 2.0 vCPU-hours."]}}